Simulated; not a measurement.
{"title": "Diffusion of Ge through Ni₂Al₃, by Ni vacancies", "series": ["Ge in intermetallic compounds, on a host atom's site", "Guests in Ni₂Al₃, on the Ni site"], "method": "Plane-wave PAW DFT in our DFT code, in a neutral periodic cell of the ideal crystal, of fixed size, at 0 K, with no zero-point energy or spin–orbit coupling. The learned potential PET-MAD-S 1.6 proposed starting structures, and gives none of the values. r²SCAN relaxed them with quicker settings: a 2×2×2 k-mesh, a smearing of 0.2 eV, coarser grids, larger cores for a host's late metals, and plane waves that fade out around 390 eV. r²SCAN's energies are single points at those structures, on a 6×6×6 mesh (interpolated from a coarser one) with that cutoff at 510 eV and a search for lower electronic and magnetic states, and are extrapolated from a smearing of 0.1 eV to none. PBEsol, RPBE and optB86b-vdW gave single points on the coarse mesh, with spin only where r²SCAN has moments and with those structures stretched to each one's own lattice, and take r²SCAN's correction for the mesh.", "search": "The potential found 27 forms and tried 68 paths between them. r²SCAN then made 22 relaxations, screened the saddles that could matter by single points, and made 15 climbing-image elastic bands, from bent starts. No saddle's vibrations were calculated. The search allows one vacancy, within 5.8 Å of the guest, and at most one host atom on a wrong site, so it leaves out clusters of vacancies. This is diffusion through the perfect lattice, while in a real film grain boundaries are often much faster.", "definitions": "The migration barrier is the highest saddle of the lowest path found on which the guest can travel without end, over the defect's lowest form. The pair has to travel as a whole, so the vacancy must also get round the guest, or leave it and come back. A binding energy is positive where the two attract. The activation energies are the highest saddle over the lone guest on its site, with and without the cost of making the vacancy, and hold at low temperature while few guests are paired. But where a vacancy costs less than the binding energy, most guests on these sites are paired in equilibrium, so the one with equilibrium vacancies counts from the pair, and equals the migration barrier. Clusters aren't allowed for. A guest that prefers another sort of site has to pay that difference too. A removed host atom goes to a reservoir at either of two limits. Each is where the host meets that pure element (face-centred cubic Ni; face-centred cubic Al) or, if that comes first, where the other element's vacancies cost nothing. Each method has its own limits, which are named as in r²SCAN. These are outer bounds, which ignore antisites, the host's other compounds and any that the guest would form. A relaxation volume is by how much the defect would swell the crystal at a fixed shape (which the bulk modulus also assumes), and directions are on the conventional cell's three axes.", "known_errors": "Against measurements, the main method's activation energies with equilibrium vacancies, taken at a pure element's chemical potential or midway between the two and not at these records' narrower limits, were 51% off on average (2.25 eV, and at worst 101% too high, for Mo in MoSi₂) for 10 cases in TiC, ZrC, NbC, NiAl, MoSi₂, TiSi₂, CoSi₂ and TiN, and 9 were too high. That misses our mark for the values. The other functionals erred alike. The cell's size and the search's limits explain a part. The rest, which wasn't tested, is probably that real samples are off stoichiometry, and diffuse by clusters of defects or along boundaries. So diffusion in a real film may be many decades faster. The barrier wasn't checked apart from the other terms. In tests, a final mesh 1.6 times as dense moved 9 barriers by 0.01 eV on average (0.4% of their size, and 0.03 eV at most), and 21 vacancies' formation energies by 0.03 eV on average (1.4% of their size, and 0.13 eV at most). Cells of twice the size moved 14 barriers by 0.09 eV on average (3.0% of their size, and 0.39 eV at most), and 12 vacancies' formation energies by 0.07 eV on average (2.3% of their size, and 0.29 eV at most). VASP in our DFT code's place moved 7 barriers by 0.01 eV on average (0.3% of their size, and 0.02 eV at most), and 4 vacancies' formation energies by 0.01 eV on average (0.3% of their size, and 0.02 eV at most). The search can miss a lower path or form. Of 53 routes that a test searched again, twice as hard and with other potentials, 4 ended with a saddle or a resting form over 0.1 eV lower, and 2 with one that much higher, by up to 23% of the barrier. Binding energies are less sure in proportion. The denser mesh moved 7 of them by 0.03 eV on average (9% of their size, and 0.06 eV at most), and the larger cells moved 10 by 0.04 eV (10%, and 0.14 eV at most).", "doubts": ["Some of these results are doubtful; see the notes after them."], "host": {"name": "Ni₂Al₃", "structure": "Ni₂Al₃ type", "space_group": "P-3m1 (164)", "r²SCAN lattice constants, Å": [4.005, 4.005, 4.869], "r²SCAN bulk modulus, GPa": 145, "supercell": "90 sites, at least 11.96 Å from their images", "formation energy, eV per atom": {"r²SCAN": -0.64, "PBEsol": -0.62, "RPBE": -0.6, "optB86b-vdW": -0.62}, "r²SCAN mean Bader charges, e": {"Ni": -2.75, "Al": 1.83}, "r²SCAN chemical potentials, in eV from the pure elements'": {"Ni-rich": {"Ni": 0.0, "Al": -1.06}, "Al-rich": {"Ni": -1.6, "Al": 0.0}}}, "values": {"migration barrier, eV": {"r²SCAN": 2.94, "PBEsol": 2.74, "RPBE": 2.57, "optB86b-vdW": 2.68}, "vacancy's formation energy, eV": {"against pure Ni": {"r²SCAN": 2.1, "PBEsol": 2.05, "RPBE": 1.93, "optB86b-vdW": 1.96}, "Ni-rich": {"r²SCAN": 2.1, "PBEsol": 2.05, "RPBE": 1.93, "optB86b-vdW": 1.96}, "Al-rich": {"r²SCAN": 0.5, "PBEsol": 0.5, "RPBE": 0.44, "optB86b-vdW": 0.42}}, "activation energy with equilibrium vacancies, eV": {"Ni-rich": {"r²SCAN": 4.79, "PBEsol": 4.58, "RPBE": 4.22, "optB86b-vdW": 4.37}, "Al-rich": {"r²SCAN": 3.2, "PBEsol": 3.03, "RPBE": 2.73, "optB86b-vdW": 2.83}}, "binding energy of the lowest pair, eV": {"r²SCAN": 0.24, "PBEsol": 0.21, "RPBE": 0.28, "optB86b-vdW": 0.26}, "activation energy at a fixed concentration of vacancies, eV": {"r²SCAN": 2.69, "PBEsol": 2.54, "RPBE": 2.29, "optB86b-vdW": 2.41}, "r²SCAN binding energy of a pair 5.77 Å apart, partly with the quicker settings, eV": -0.05, "the path's highest hop that moves the guest": {"in which": "the guest moves 2.11 Å", "its top over the lowest pair, eV": {"r²SCAN": 1.88, "PBEsol": 1.85, "RPBE": 1.74, "optB86b-vdW": 1.84}}, "directions": "That barrier is for travel within the (0 0 1) plane or any equivalent. A vacancy that goes further than 5.8 Å from the guest wasn't tried, and might open more directions at that barrier.", "migration barrier in all three dimensions (an upper bound), eV": {"r²SCAN": 3.14, "PBEsol": 2.96, "RPBE": 2.81, "optB86b-vdW": 2.88}, "agreement": "r²SCAN, PBEsol, RPBE and optB86b-vdW put the migration barrier from 2.57 to 2.94 eV, a spread of 13% of r²SCAN's value."}, "rates": {"about": "Each is log₁₀ of a rate in s⁻¹, as ν exp(−E/kT) with that functional's energy. ν is 5 THz, the frequency in a sine-shaped well of the limiting hop's r²SCAN height, length and mass. That leaves out the entropy and the number of equivalent hops, which can add two or more decades, and an error of 0.1 eV is 0.75 decades at 400 °C.", "one pair's passages over the highest saddle": {"100 °C": {"r²SCAN": -27.0, "PBEsol": -24.4, "RPBE": -22.1, "optB86b-vdW": -23.4}, "400 °C": {"r²SCAN": -9.3, "PBEsol": -7.8, "RPBE": -6.6, "optB86b-vdW": -7.3}, "800 °C": {"r²SCAN": -1.1, "PBEsol": -0.2, "RPBE": 0.6, "optB86b-vdW": 0.1}}}, "the lowest form, in r²SCAN": {"form": "The guest is on a site of Al, 0.27 Å from its centre. Empty or shared site: Ni (2.2 Å from the guest). An atom of Al (2.6 Å from the guest) stands on a site of Ni.", "guest's nearest atoms' distances, Å": {"Ni": [2.56, 2.56, 2.56], "Al": [2.58, 2.67, 2.67, 2.67, 3.1, 3.1, 3.1]}, "guest's moment, μB": 0.0, "relaxation volume, Å³": 5.9, "atoms around the guest (x y z from it, Å)": "Ni -1.91 -1.11 1.30; Ni 0.00 2.21 1.30; Ni 1.92 -1.11 1.30; Al 0.00 0.00 2.58; Al 0.00 2.40 -1.17; Al -2.08 -1.20 -1.17; Al 2.08 -1.20 -1.17; Al -2.13 1.23 1.88; Al 0.00 -2.46 1.88; Al 2.13 1.23 1.88"}, "the highest saddle, in r²SCAN": {"on a hop in which": "an atom of Ni moves 2.94 Å", "that atom's nearest atoms' distances, Å": {"Al": [2.25, 2.3, 2.31], "Ge": [2.38], "Ni": [2.85, 2.86, 2.91, 2.91]}, "guest's nearest atoms' distances, Å": {"Ni": [2.38, 2.43, 2.45], "Al": [2.61, 2.73, 2.83, 2.89, 2.9, 2.93]}, "guest's moment, μB": 0.0, "relaxation volume, Å³": 10.1, "atoms around the guest (x y z from it, Å)": "Ni 1.31 0.62 -1.89; Ni -1.93 -1.21 0.86; Ni 0.04 2.27 0.92; Al 2.11 -1.25 0.90; Al -1.93 1.09 1.60; Al -2.00 -1.26 -1.55; Al -0.03 2.46 -1.50; Al 1.98 1.16 1.77; Al -0.03 -2.38 1.72; Al 2.27 -1.45 -1.62"}, "path": {"about": "Energies here are r²SCAN's with the quicker settings, over form A, which is the lowest with the final ones. These hops can be repeated without end, and each round advances the guest by 2.0 Å along [1 1 0] on average.", "forms": {"A": {"energy, eV": 0.0, "form": "The guest is on a site of Al, 0.27 Å from its centre. Empty or shared site: Ni (2.2 Å from the guest). An atom of Al (2.6 Å from the guest) stands on a site of Ni."}, "B": {"energy, eV": 1.16, "form": "The guest is on a site of Al, 0.31 Å from its centre. Empty or shared sites: Ni (2.1 Å from the guest), Ni (2.7 Å from the guest). An atom of Al (2.7 Å from the guest) stands on a site of Ni. An atom of Ni (2.5 Å from the guest) lies off the sites, 2.44 Å from an atom of Al."}, "C": {"energy, eV": 1.39, "form": "The guest is on a site of Al, 0.16 Å from its centre. Empty or shared sites: Ni (2.4 Å from the guest), Ni (2.4 Å from the guest). An atom of Al (2.7 Å from the guest) stands on a site of Ni. An atom of Ni lies off the sites, 2.47 Å from the guest."}, "D": {"energy, eV": 0.3, "form": "The guest is on a site of Al, 0.11 Å from its centre. Empty or shared site: Ni (2.4 Å from the guest). An atom of Al (2.6 Å from the guest) stands on a site of Ni."}, "E": {"energy, eV": 1.75, "form": "The guest is on a site of Ni, 0.27 Å from its centre. Empty or shared site: Al (2.2 Å from the guest). An atom of Al (2.6 Å from the guest) stands on a site of Ni."}, "F": {"energy, eV": 0.13, "form": "The guest is on a site of Ni, 0.04 Å from its centre. Empty site: Ni (2.8 Å from the guest)."}, "G": {"energy, eV": 0.94, "form": "The guest is on a site of Al, 0.29 Å from its centre. Empty or shared sites: Ni (2.2 Å from the guest), Ni (2.3 Å from the guest). An atom of Al (2.6 Å from the guest) lies off the sites, 2.59 Å from an atom of Al."}}, "hops": [{"from": "A", "to": "B", "in which": "an atom of Ni moves 2.89 Å", "top, eV": 2.3}, {"from": "B", "to": "C", "in which": "an atom of Al moves 2.73 Å", "top, eV": 2.76}, {"from": "C", "to": "D", "in which": "an atom of Ni moves 2.94 Å", "top, eV": 2.9}, {"from": "D", "to": "E", "in which": "the guest moves 2.11 Å", "top, eV": 1.92}, {"from": "E", "to": "F", "in which": "an atom of Al moves 2.62 Å", "top, eV": 2.39}, {"from": "F", "to": "G", "in which": "the guest moves 2.32 Å and an atom of Al moves 2.19 Å", "top, eV": 1.91}, {"from": "G", "to": "F", "in which": "the guest moves 2.19 Å and an atom of Al moves 2.14 Å", "top, eV": 1.85}, {"from": "F", "to": "E", "in which": "an atom of Al moves 2.62 Å", "top, eV": 2.39}, {"from": "E", "to": "D", "in which": "the guest moves 2.11 Å", "top, eV": 1.92}, {"from": "D", "to": "C", "in which": "an atom of Ni moves 2.94 Å", "top, eV": 2.9}, {"from": "C", "to": "B", "in which": "an atom of Al moves 2.73 Å", "top, eV": 2.76}, {"from": "B", "to": "A", "in which": "an atom of Ni moves 2.89 Å", "top, eV": 2.3}]}, "notes_on_the_results": {"doubts": ["A host atom's hop limits the path, and atoms can take wrong sites well under its top. Cycles with two host atoms on wrong sites weren't tried, so the barrier is an upper bound.", "The host's atoms are arranged otherwise in the lowest pair than round the lone vacancy. The other methods take r²SCAN's choice for each, which may itself make their binding energies differ."]}, "run_times": ["r²SCAN relaxation of the perfect supercell, in our DFT code (90 atoms): 26 s on 16 vCPUs (AMD EPYC).", "r²SCAN single points at the full cutoff, on the fine mesh with a search for lower electronic states, and on the coarse mesh, in our DFT code, 9 runs (89 to 90 atoms): 24 to 41 s each on one H100.", "single points in PBEsol, RPBE, optB86b-vdW, in our DFT code, 4 runs (89 to 90 atoms): 9 to 27 s each on one H100.", "relaxations of a reference crystal or molecule in each functional, in our DFT code, 8 runs (1 to 8 atoms): 6 to 34 s each on 8 vCPUs (AMD EPYC, Intel Xeon).", "a search for forms and paths with the learned potential PET-MAD-S 1.6, which only proposes structures (89 atoms): 948 s on 8 vCPUs (AMD EPYC).", "a stretch of the search for the lowest path, which is many r²SCAN relaxations and elastic bands, in our DFT code (89 atoms): 254 s on one H100.", "a search for single sites' forms with the learned potential PET-MAD-S 1.6, which only proposes structures, 2 runs (89 to 90 atoms): 84 to 301 s each on 4 vCPUs (AMD EPYC).", "r²SCAN relaxations of one site, in our DFT code, 2 runs (89 to 90 atoms): 25 to 50 s each on 8 vCPUs (AMD EPYC, AMD EPYC 9755)."]}